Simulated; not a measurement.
{"formula": "CeVSbO6", "space_group": "P-31c", "property": "band gap", "method": {"name": "HSE06, without phonons or spin–orbit coupling, but for the values that name the coupling", "program": "dft", "known_error": "In our tests on seven magnetic oxides of Ti or V, HSE06's gap was 0.9 to 2.2 eV wider than the measured one."}, "notes": ["The least direct gap is taken within one spin.", "HSE06's band edges were sought on its k-mesh, at points where the ground state's bands lie at or near their edges, and where its own levels pointed to a narrower gap. So a place that symmetry doesn't fix is usually taken from those bands, and is only rough.", "HSE06 can hold up moments and open a false gap in a compound that is really a metal, as many with one d electron or a mixed valence are.", "That is with the moments along c, and is only an estimate, since a magnet's band edges may be other states in the two methods.", "Coordinates of k are in the reciprocal axes of the conventional cell.", "The remaining notes are on the crystal's structure and ground state.", "r²SCAN leaves the 4f electron of trivalent Ce at the Fermi level, which can make an insulator a metal. A partly filled 4f shell has several states in r²SCAN, and a calculation can end in one that is up to 0.1 eV per atom above the lowest.", "r²SCAN+U can choose the wrong magnetic order, or give one to a crystal that really has none."], "structure": {"cell": {"a": 5.198, "c": 9.797}, "sites": [["Ce", "2b", 0, 0, 0], ["V", "2c", "1/3", "2/3", 0.25], ["Sb", "2d", "2/3", "1/3", 0.25], ["O", "12i", 0.0017, 0.3578, 0.6397]], "relaxed_in": "r²SCAN+U (U = 1 eV on V)", "starting_structure": "a calculated one from the Alexandria database"}, "values": {"band_gap_eV": 1.34, "gap_type": "indirect", "valence_top_at": "near k = (0.33, 0.33, 0.07)", "conduction_bottom_at": "Γ", "least_direct_gap_eV": 1.45, "least_direct_gap_at": "near k = (0.67, −0.33, 0.04)", "band_gap_with_spin_orbit_eV": 1.29, "sizes_of_the_largest_moments_within_atomic_spheres_μB": {"V": 1.48, "Ce": 0.12}}, "ground_state": {"method": "r²SCAN+U", "program": "dft", "energy_above_hull_meV_per_atom": 64, "band_gap_eV": 0.2, "band_gap_with_spin_orbit_eV": 0.15, "magnetic_order": "ferromagnetic"}, "notes_on_the_results": {"notes": ["Both edges belong to the majority spin.", "The gap with spin–orbit coupling is HSE06's, less the 0.05 eV that the coupling takes from the gap in r²SCAN+U on this structure.", "The coupling changes the ground state's gap by at most a third, and on average narrows its direct gaps by under a third of the least one, so the bands are taken not to be inverted by it."]}, "run_times": {"this_property": ["HSE06 single point with band energies, 2 runs (18 atoms, 48 k-points, spin-polarised): 3.3 min (bands at 3 k-points) and 12 min (bands at 11 k-points) on 16 vCPUs (Intel Xeon)."]}}